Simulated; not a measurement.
{"formula": "Ba2Ga6O11", "space_group": "Pnnm", "property": "point defect", "of": {"defect": "La on Ba's site", "site": ["Ba", "4g", 0.3936, 0.6402, 0]}, "method": {"name": "r²SCAN supercell at one k-point, searched from several starting structures in PBEsol, relaxed in VASP, given its energies by single points in our DFT code, corrected for its size, and set against HSE06's band edges", "program": "VASP 6.6.1 for the supercells' structures, with our DFT code for their energies, our DFT code for the band edges and the permittivity, and pydefect 0.10.1 for the correction", "known_error": "Twenty donors' levels were 0.15 eV from measured ones on average, but the seven deeper than 0.1 eV were 0.4 off and the worst 1.4; formation energies were 0.5 eV off for Schottky and Frenkel pairs, nearly all in halides, and a like calculation of neutral oxygen vacancies was 0.8 eV off. All those tests but the oxygen vacancies' had VASP's energies for the supercells, and not our DFT code's. The cells weren't relaxed again in our DFT code, which would usually change the energies only slightly."}, "notes": ["Charges from +1 to −1 were calculated, in a supercell of 152 atoms whose images lie 10.2 Å apart. There, at one mean-value k-point, away from Γ, VASP relaxed twelve defect structures with PBEsol, and then, with r²SCAN, the best at each charge that the defect held. A relaxation stops, often at its first step in the second functional, once it is predicted to gain under 4 meV more in the first or 8 meV in the second, and that gain is counted. One that runs out of steps may have up to 50 meV left. The size correction (after Kumagai and Oba) uses a static permittivity of 11.5 to 13.1 by axis. Of two sites it is on the one that is lowest at a charge of +1, by 0.33 eV in PBEsol. Its other charges were started only there, and on another site its levels may differ.", "This La has its usual valence at a charge of +1, so at −1 the last electrons may be trapped on the host's atoms beside it. Only the nearest neighbours are listed, so longer bonds may be left out. HSE06 often makes so wide a gap too narrow, by a few tenths of an eV or, in the widest, by over 2 eV, so levels may lie further from one edge or both than is given, and one just inside the true gap may be missed. The edges' error also passes into the formation energies of charged states, and of those with a shallow or localised carrier.", "The remaining notes are on the crystal's structure and ground state.", "The gap in r²SCAN is typically 20 to 30% too narrow, by our tests."], "caution": "Some of these results are doubtful; see the notes after them.", "structure": {"cell": {"a": 5.096, "b": 22.998, "c": 8.805}, "sites": [["Ba", "4g", 0.0335, 0.155, 0], ["Ba", "4g", 0.3936, 0.6402, 0], ["Ga", "2a", 0, 0, 0], ["Ga", "2c", 0, 0.5, 0], ["Ga", "4e", 0, 0, 0.3328], ["Ga", "8h", 0.0103, 0.4272, 0.3207], ["Ga", "8h", 0.1137, 0.2868, 0.2058], ["O", "4g", 0.0605, 0.2989, 0], ["O", "4g", 0.3275, 0.0546, 0], ["O", "4g", 0.3279, 0.456, 0], ["O", "8h", 0.0063, 0.6529, 0.3208], ["O", "8h", 0.0278, 0.7835, 0.2632], ["O", "8h", 0.1442, 0.951, 0.1633], ["O", "8h", 0.1777, 0.548, 0.1576]], "relaxed_in": "r²SCAN", "starting_structure": "a calculated one from the Materials Project"}, "values": {"host_band_gap_eV": 4.54, "stable_charges": [1], "further_charges_may_be_stable": true, "transition_levels": [], "formation_energy_with_fermi_level_at_valence_band_top_eV": {"+1": -2.84}, "formation_energy_with_fermi_level_in_mid_gap_eV": -0.57, "growth_for_these_energies": {"favours_the_defect": "most", "chemical_potentials_from_elements_at_0_K_eV": {"La": -4.32, "Ba": -3.09}, "in_equilibrium_with": ["solid BaGa₄O₇ (structure by analogy)", "solid GaO from our own calculations", "solid BaLaGa₃O₇ from Alexandria"]}}, "ground_state": {"method": "r²SCAN", "program": "our DFT code", "energy_above_hull_meV_per_atom": 0, "magnetic_order": "none"}, "notes_on_the_results": {"notes": ["Aligned by the mean electrostatic potential, HSE06's valence-band top lies 0.76 eV below r²SCAN's, and its conduction-band bottom 0.34 eV above r²SCAN's, whose gap is 3.44 eV with the supercell's settings. Unless it is said below, a deep level stays put while those edges move, so its depth changes by that edge's shift.", "The formation energies and levels are from single points in our DFT code with r²SCAN, at the same k-point, on the structures that VASP relaxed: the perfect cell's and the defect's at charges of +1 and −1. The elements' energies are our DFT code's too, as the chemical potentials are. The structures, the spins and the orbitals that decide which states count are VASP's. So are r²SCAN's own gap and band edges above.", "At a charge of +1, it has 7 O at 2.41 to 2.74 Å, where Ba had 7 O at 2.63 to 3.11 Å. At a charge of −1, it has 7 O at 2.13 to 2.80 Å, where Ba had 7 O at 2.63 to 3.11 Å, and one O atom has moved 1.3 Å towards the defect's site.", "Where La has a partly filled d or f shell, its levels are less sure, since r²SCAN misplaces such a shell. At a charge of −1 the extra electrons spread widely from each of the search's usual starting structures that settled in PBEsol, whose conduction band lies too low. So four distorted starting structures were relaxed again at a k-point where that band lies 0.72 eV higher. The lowest structure that kept those electrons localised was relaxed in r²SCAN at the usual k-point, and kept them there too.", "At a charge of −1, but for the move of the conduction-band bottom to HSE06's, electrons are bound hardly more deeply than in the perfect crystal, if at all, and may lie on the host. So that charge isn't counted. Whether a charge more negative than +1 is stable isn't known, since that turns on an energy that this method can't give.", "These numbers aren't settled, and are only for information. With the Fermi level at the valence-band top, the formation energy came out at 5.86 eV at a charge of −1. Counted from the valence-band top, the runs put the level (+1/−1) at 4.35 eV.", "O₂ is taken as no richer than at 1000 K and 1 bar, and all else is at 0 K. With the Fermi level less than 2.84 eV above the valence-band top its energy is below zero, so it would form until it had pushed the Fermi level back."]}, "run_times": {"this_property": ["Our DFT code, r²SCAN single point (76 atoms, 15 k-points): 15 s on 16 vCPUs (AMD EPYC).", "Our DFT code, HSE06 single point with band energies (76 atoms, 6 k-points, bands at 1 k-point): 6.0 min on 32 vCPUs (Intel Xeon).", "Our DFT code, r²SCAN single point with band energies (76 atoms, 24 k-points, bands at 4 k-points): 31 s on 16 vCPUs (AMD EPYC).", "Our DFT code, r²SCAN DFPT Γ-point phonons, permittivity and Born charges with their ground state (76 atoms, 15 k-points, further k-points of its own for the field's response): 10 min on 16 vCPUs (AMD EPYC).", "pydefect, finite-size charge corrections, 17 runs: 2 to 5 s each on 4 vCPUs, summing to 54 s.", "Our DFT code, r²SCAN single point, 3 runs (152 atoms, 1 k-point): from 92 s to 5.3 min (both of those: charged cell) on 4 vCPUs (Intel Xeon), summing to 10 min.", "Its runs, timed or not, include those on the perfect crystal, and any on an element, but not those behind its hull of competing phases."]}}